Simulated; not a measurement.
{"formula": "CaAgF5", "space_group": "P-1", "property": "band gap", "method": {"name": "HSE06, without phonons or spin–orbit coupling", "program": "dft", "known_error": "We have no test on such magnets, and in our tests on 44 magnetic insulators of 3d metals HSE06 missed the measured gap by 0.7 eV on average."}, "notes": ["Whether the gap is direct is judged in the zone of the magnetic cell, which is twice as large as the crystal's primitive cell and folds its bands.", "The remaining notes are on the crystal's structure and ground state.", "r²SCAN can choose the wrong magnetic order, or give one to a crystal that really has none."], "caution": "The crystal's structure or ground state is in some doubt; see the notes after the results.", "values": {"band_gap_eV": 2.17, "gap_type": "indirect, but nearly direct", "least_direct_gap_eV": 2.19}, "structure": {"cell": {"a": 5.639, "b": 5.812, "c": 7.967, "alpha": 107.95, "beta": 95.84, "gamma": 110.07}, "sites": [["Ag", "1a", 0, 0, 0], ["Ag", "1g", 0, 0.5, 0.5], ["Ca", "2i", 0.4634, 0.228, 0.7636], ["F", "2i", 0.1171, 0.8868, 0.7627], ["F", "2i", 0.2172, 0.3749, 0.6156], ["F", "2i", 0.2545, 0.8933, 0.1275], ["F", "2i", 0.3062, 0.3511, 0.038], ["F", "2i", 0.3083, 0.761, 0.4704]], "relaxed_in": "r²SCAN", "starting_structure": "a calculated one from the Materials Project"}, "ground_state": {"method": "r²SCAN", "program": "dft", "energy_above_hull_meV_per_atom": 77, "band_gap_eV": 0.56, "magnetic_order": "antiferromagnetic", "kind_of_order_is_decided_in_this_method": false}, "notes_on_the_results": {"notes": ["The remaining notes are on the crystal's structure and ground state.", "Started from a learned potential's guess instead, DFT relaxes the crystal into another form, with space group P-1 and 13.68 Å³ per atom, which is 22 meV per atom lower, and which the energy above the hull doesn't count.", "Another structure of this formula, one from the Materials Project in space group P-1 too but 13% smaller in volume, lies 13 meV per atom below the crystal."]}, "run_times": {"this_property": ["HSE06 single point with band energies (28 atoms, 24 k-points, bands at 8 k-points, spin-polarised): 1.7 min on 32 vCPUs (AMD EPYC)."]}}